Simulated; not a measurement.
{"formula": "HfPd8In2", "space_group": "C2/m", "property": "orbital make-up of the electronic states", "method": {"name": "r²SCAN, with Löwdin's projections of the states", "program": "our DFT code", "known_error": "In our tests on 61 crystals, our DFT code and VASP agreed within 0.05 eV on a centre and 1 point on a share nine times in ten, but another choice of orbitals often changes a share by 10 to 60% of itself, and typically moves a centre by 0.1 eV, or by 0.3 for an early metal's d and 0.7 for a metal's p."}, "notes": ["Our DFT code projects the states on free atoms' orbitals, made orthogonal by Löwdin's method, and our own script averages over energy, so counts and shares are approximate.", "A shell's centre is the mean energy of the middle 80% of its filled states, over all its element's atoms, and its marks are the means around their 10% and 90% points. Its count includes its share of the bonds, so a formally empty shell has one too.", "Energies are from the Fermi level, and states are counted down to −12 eV, or −17 for Hf 5d, In 5s and In 5p. A shell may have gaps between its marks, so its centre is a mean and needn't be a level. Weight in a distant band can pull a mark far out, and the centre too.", "Densities of states are of both spins, and are converged to about 5%, except beside narrow peaks and in dips. Those at the Fermi level are averaged over about 0.1 eV, so beside a steep edge they take in its tail.", "The rest of the states lies in shells that aren't named, such as most elements' outer s, or in no orbital, as between the atoms. Most metals' empty p shells aren't projected on, so their neighbours' counts and shares take in part of that weight.", "These states are calculated without spin–orbit coupling, which would split Hf 5d and In 5p."], "structure": {"cell": {"a": 14.269, "b": 4.089, "c": 6.391, "beta": 107.42}, "sites": [["Hf", "2a", 0, 0, 0], ["Pd", "4i", 0.0938, 0, 0.45], ["Pd", "4i", 0.1777, 0, 0.9151], ["Pd", "4i", 0.3624, 0, 0.8188], ["Pd", "4i", 0.4608, 0, 0.2734], ["In", "4i", 0.2815, 0, 0.3464]], "relaxed_in": "r²SCAN", "starting_structure": "a calculated one from the Alexandria database"}, "values": {"filled_shells": {"Hf 5d": {"electrons_per_atom": 2.6, "centre_eV": -3.26, "lower_mark_eV": -5.0, "upper_mark_eV": -0.6}, "Pd 4d": {"electrons_per_atom": 9.3, "centre_eV": -2.92, "lower_mark_eV": -4.7, "upper_mark_eV": -1.2}, "In 5s": {"electrons_per_atom": 1.1, "centre_eV": -6.37, "lower_mark_eV": -8.5, "upper_mark_eV": -1.7}, "In 5p": {"electrons_per_atom": 2.0, "centre_eV": -3.65, "lower_mark_eV": -6.5, "upper_mark_eV": -0.6}}, "states_at_the_fermi_level_per_eV_per_atom": 0.44, "mean_states_per_eV_per_atom_in_ranges_from_the_fermi_level": {"−1.5 to 0 eV": 0.84, "−0.3 to 0 eV": 0.47, "0 to 0.3 eV": 0.45, "0 to 1.5 eV": 0.35}, "shares_at_the_fermi_level_percent": {"Pd 4d": 45, "In 5p": 16, "Hf 5d": 13, "In 5s": 5, "the rest": 21}, "states_at_the_fermi_level_per_eV_per_atom_of_its_element": {"Hf 5d": 0.64, "Pd 4d": 0.27, "In 5s": 0.11, "In 5p": 0.4}}, "ground_state": {"method": "r²SCAN", "program": "our DFT code", "energy_above_hull_meV_per_atom": 87, "magnetic_order": "none"}, "notes_on_the_results": {"notes": ["Within 1.5 eV of the Fermi level the density of states, per eV and atom and averaged over about 0.1 eV, is highest (1.45) at the lower end of that range. Within 1.5 eV of the Fermi level it is lowest (0.25) at +1.35 eV."]}, "run_times": {"this_property": ["Our DFT code, r²SCAN single point with density of states (11 atoms, 486 k-points, 3,179-point k-mesh for the density of states): 2.2 min on 16 vCPUs (Intel Xeon)."]}}